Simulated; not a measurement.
{"formula": "BaLaAuTe3", "space_group": "P2_1/m", "property": "electric field gradients and quadrupole couplings", "method": {"name": "r²SCAN+rVV10", "program": "dft", "known_error": "These runs use's own PAW data, which differ from the ground state's."}, "notes": ["The gradients are for atoms at rest. Vzz is the tensor's principal value of largest size. A coupling is the size of eQVzz/h, for the isotope's tabulated quadrupole moment Q (Stone, IAEA, INDC(NDS)-0833, 2021). A site's number counts its element's sites in the structure's order.", "Spin–orbit coupling is left out, which can move the gradients at and beside Au and Te. In our tests it moved some heavy elements' by next to nothing, and Bi's in Bi₂Se₃ by over half.", "The remaining notes are on the crystal's structure and ground state.", "Without spin–orbit coupling, a narrow gap in r²SCAN+rVV10 of a compound of Sb, Te, Hg or Tl can be too wide as well as too narrow."], "caution": "Some of these results are doubtful; see the notes after them.", "structure": {"cell": {"a": 9.406, "b": 4.562, "c": 10.108, "beta": 103.81}, "sites": [["Ba", "2e", 0.1906, 0.25, 0.2484], ["La", "2e", 0.6793, 0.25, 0.1658], ["Au", "2e", 0.0938, 0.25, 0.5907], ["Te", "2e", 0.0919, 0.25, 0.8678], ["Te", "2e", 0.5628, 0.25, 0.8342], ["Te", "2e", 0.7664, 0.25, 0.4853]], "relaxed_in": "r²SCAN+rVV10", "starting_structure": "a calculated one from the Alexandria database"}, "values": {"sites": {"Ba": {"Vzz_1e21_V_per_m2": 3.29, "asymmetry": 0.97, "isotope": "137Ba", "quadrupole_coupling_size_MHz": 18.8, "highest_NQR_line_MHz": 10.8}, "La": {"Vzz_1e21_V_per_m2": -2.52, "asymmetry": 0.55, "isotope": "139La", "quadrupole_coupling_size_MHz": 12.6, "highest_NQR_line_MHz": 2.61}, "Au": {"Vzz_1e21_V_per_m2": 7.56, "asymmetry": 0.2, "Vzz_axis": "at 62° to its shortest bond (to Te)", "isotope": "197Au", "quadrupole_coupling_size_MHz": 100.0, "highest_NQR_line_MHz": 50.3}, "Te1": {"Vzz_1e21_V_per_m2": 26.2, "asymmetry": 0.01}, "Te2": {"Vzz_1e21_V_per_m2": -2.52, "asymmetry": 0.54}, "Te3": {"Vzz_1e21_V_per_m2": -31.4, "asymmetry": 0.21}}}, "ground_state": {"method": "r²SCAN+rVV10", "program": "dft", "energy_above_hull_meV_per_atom": 41, "magnetic_order": "none"}, "notes_on_the_results": {"notes": ["By Löwdin's projections in the DFT code, Au's d orbitals hold 9.78 electrons, and dxy + dx²−y² − (dxz + dyz)/2 − dz² is −0.01, with z along the axis of Vzz. These counts move charge from anions to cations, so they compare only between sites with like neighbours, and to about 0.03 electron. A positive imbalance makes Vzz more positive, but uneven p orbitals, which aren't counted, often outweigh it.", "The gradient at Au is less sure than the known error says. Those of linear gold(I) were 11 to 38% too small, and those of square-planar gold(III) up to 1.9 mm/s off, most of all where the measured one is near zero.", "Where the asymmetry is near 1, Vzz's sign and axis say little.", "The remaining notes are on the crystal's structure and ground state.", "The crystal lies 41 meV per atom above another structure of this formula, one from OQMD in space group Pnma."]}, "run_times": {"this_property": ["r²SCAN+rVV10 single point with electric field gradients (12 atoms, 90 k-points): 51 s on 4 vCPUs (Intel Xeon).", "r²SCAN+rVV10 single point (12 atoms, 90 k-points): 20 s on 16 vCPUs (AMD EPYC).", "Together these used 8.7 vCPU-minutes."]}}